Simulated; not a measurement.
{"subject": "A step of wet etching: the Si–H bond of Si(SiH₃)₃–H, attacked in water by HF₂⁻, with 1 further water molecule", "context": "The cluster is a free molecule that stands for one site of silicon, with no lattice to hold it. The etchant is met in buffered and dilute HF. Clusters and etchants are crossed systematically, so this needn't be a workable etch, and one step's rate isn't a film's etch rate.", "cluster_smiles": "[SiH3][Si:1]([SiH3])([SiH3])[H:2]", "etchant_smiles": "[F-:3].F", "numbered_atoms": "1 is the centre, 2 leaves it, and 3 or an atom like it attacks. Protons on N, O, S and halogens are free to move, so the names are of the starting forms.", "total_charge": -1, "method": {"search": "A learned potential (OrbMol-v2), with a correction for the solvent that we fitted to DFT, searched at random for the complexes, intermediates and saddles, with protons passing directly or by way of the other molecules. It kept only paths on which the named etchant breaks the named bond, though a water may bind the centre too, and which leave the cluster's other bonds whole. So an attack by another of the molecules, on another bond or on a capping group may be faster. Most of that search ran on a quicker network that we taught to copy the potential, which then refined the lowest. All structures are closed shells, so no path by way of radicals, or of the solid's own electrons and holes, was searched.", "structures_and_vibrations": "B3LYP-D4 in PySCF, in a C-PCM continuum of water with SMD's radii (but at least 2 Å for metals), then converged the lowest candidates, followed each saddle downhill to both its ends by relaxations in short steps, and gave the vibrations, by differences of its forces. Its basis is def2-SVP on H to F, and def2-TZVP on heavier atoms without the main groups' f functions, with diffuse functions on N, chalcogens and halogens. Every structure, vibration and energy here is from DFT or beyond. ", "energies": "Final energies are single points by PySCF, in the def2-TZVPD basis with density fitting, in SMD's continuum of water at 25 °C, with SMD18's radii for Br and I and at least 2 Å for each metal. Elements past Kr have def2's scalar-relativistic core potentials, and there is no other relativity, no spin–orbit coupling and no counterpoise correction. The second continuum is C-PCM, with 1.2 times the van der Waals radii (1.32 Å for H, and at least 2.4 Å for metals) and no surface tensions. The values in a vacuum are on the same structures. There most ions with two or more negative charges don't bind their last electrons, which only the basis holds in. CCSD(T) is a composite estimate of its basis limit in a vacuum, with ωB97M-V's solvation energy added: Hartree–Fock in quadruple zeta, MP2's correlation extrapolated from triple and quadruple zeta (both by PySCF), and Psi4's DLPNO-CCSD(T) less its local MP2 in triple zeta, with its normal cut-offs, but for a tight one on pairs and looser ones on triples. The bases are jun-cc-pV(n+d)Z for H, B to F and Al to Cl, cc-pwCVnZ for the d block, and aug-cc-pwCVnZ less its highest diffuse shell for the heavier p block, with core potentials from Cu on. The d block's outer cores and the heavier p block's d shells are correlated, and other cores are frozen. On 14 small reactions of ours, the local approximation was 0.014 eV (0.6% of their mean size) from canonical CCSD(T) on average, and at most 0.04 eV (3%), and bound every complex a little too weakly.", "charges_and_bond_orders": "Charges, Wiberg's bond orders (both in intrinsic atomic orbitals) and frontier levels are ωB97M-V's in SMD. Atoms are numbered by their lines in that point's own structure, and angles are in degrees.", "free_energies": "A free energy adds to each method's energy the zero-point and thermal terms of a rigid rotor and harmonic oscillator, with Grimme's free-rotor entropy for soft modes, at 1 mol/L. Each state is the lowest arrangement that was found for it, with no symmetry number or entropy of conformers, so values are for one bond. Changes of conformer and of hydrogen bonds, the moves of protons away from an intermediate's centre or within the reactants' and products' complexes, and a metal's uptake of water are all taken to be fast.", "barriers_and_rates": "The barrier is the largest rise in free energy along the path, from the separate reactants, their complex, or any intermediate that is reached before that rise's top. B3LYP-D4, with estimated thermal terms, judges which minima off the path are so reached. But where such a minimum seemed deep enough to raise the barrier, and its way in lay within about 30 kJ/mol of that top, ωB97M-V at 25 °C settles it for all methods. Every method's barrier is along the path that is lowest by ωB97M-V, which needn't be its own lowest. Rates are Eyring's, with no tunnelling or recrossing. The continuum is that of pure water at 25 °C at every temperature, which is a rough stand-in for a hot or concentrated bath, and its own entropy is counted in the energy. Bringing molecules together costs a gas's entropy here, so a barrier from the separate reactants probably grows too fast with temperature, by roughly 15 kJ/mol in 100 K, and these rates give no reliable activation energy."}, "known_errors": "These calculations missed their check against measurements, in every method. On 31 measured rates of molecules in water, ωB97M-V's barriers are 13 kJ/mol (17%) off on average, which is over a hundredfold in rate. It orders 49 of 53 clearly different pairs of molecules' rates rightly, but its differences are about as far off as the measured ones are large. Against 19 etch rates of Si, Ge and their compounds, each taken as one site's barrier, it's 27 kJ/mol (30%) off, and orders only 16 of 21 clear pairs rightly, so it doesn't predict selectivities. Its 22 activation energies are 30 kJ/mol (51%) too low on average. No molecule tested an oxidation, fluoride's attack on Si, or any bond of Si or Ge but Si–O, and nothing tested HfO₂, ZrO₂, a low-k film or any III–V compound but AlN. For Si–Si and Si–H bonds, ωB97M-V's barriers are 4 kJ/mol (5%) off on average against five etch rates of silicon, in baths with no oxidant. The continuum alone hydrates a small ion too weakly, so with few waters the separate reactants lie too high, by tens of kJ/mol where there are none, and the levels above them are too low. The barrier can still be much higher, with so little water to carry a proton or hydrate the group that leaves. In our own tests, three new searches in place of the one, with an earlier and less thorough way of following them up, moved 102 barriers by 4 kJ/mol (6%) on average, 13 of them by over 10, and by at most 26. Converging and vibrating the structures again in a triple-zeta basis on every atom moved 21 smaller cases' barriers by 1.2 kJ/mol (1.4%) on average, and by at most 4. The forces leave out the grid's response. Adding it, on a finer grid, moved 34 structures' free energies by 0.3 kJ/mol on average (0.4% of a typical barrier), and by at most 3.", "separate_reactants": {"about": "The zero of every level is the cluster alone at 1 mol/L, and the etchant together with its waters at 1 mol/L, each in the continuum.", "cluster": {"centre": "Si2", "centre's_charge": -0.0, "centre's_neighbours": [{"atoms": "Si2–H8", "group": "H, which leaves", "length_ang": 1.491, "bond_order": 0.96, "charge": -0.09}, {"atoms": "Si2–Si1", "group": "SiH₃", "length_ang": 2.346, "bond_order": 1.0, "charge": 0.41, "angle_from_the_leaving_atom": 109}, {"atoms": "Si2–Si3", "group": "SiH₃", "length_ang": 2.346, "bond_order": 1.0, "charge": 0.41, "angle_from_the_leaving_atom": 109}, {"atoms": "Si2–Si4", "group": "SiH₃", "length_ang": 2.346, "bond_order": 1.0, "charge": 0.41, "angle_from_the_leaving_atom": 109}], "highest_filled_eV": -9.767, "lowest_empty_eV": 1.078}, "etchant_with_its_waters": {"molecules": "HF₂⁻ + H₂O", "highest_filled_eV": -11.22, "imaginary_modes_counted_as_real_per_cm": ["16i"]}}, "mechanism": "associative: the centre takes a new group, and the bond breaks afterwards", "lowest_path_found": [{"point": "the reactants' complex", "molecules": "Si₄H₁₀ + HF₂⁻ + H₂O", "free_energy_at_25_C_kJ_per_mol": {"ωB97M-V": 32.1, "PBE0-D3(BJ)": 36.3, "r²SCAN-D4": 31.6, "LC-ωPBE-D3(BJ)": 36.3, "CCSD(T)": 35.6, "ωB97M-V in C-PCM": 37.3}, "energy_without_thermal_terms_by_ωB97M-V_kJ_per_mol": -18.9, "centre": "Si2", "centre's_charge": 0.0, "centre's_neighbours": [{"atoms": "Si2–H5", "group": "H, which leaves", "length_ang": 1.494, "bond_order": 0.96, "charge": -0.1}, {"atoms": "Si2–Si1", "group": "SiH₃", "length_ang": 2.346, "bond_order": 1.0, "charge": 0.41, "angle_from_the_leaving_atom": 107}, {"atoms": "Si2–Si3", "group": "SiH₃", "length_ang": 2.344, "bond_order": 1.0, "charge": 0.42, "angle_from_the_leaving_atom": 107}, {"atoms": "Si2–Si4", "group": "SiH₃", "length_ang": 2.344, "bond_order": 1.0, "charge": 0.42, "angle_from_the_leaving_atom": 107}]}, {"point": "saddle 1", "what": "Between the two ends of its descents, Si2–F6 forms.", "unstable_mode_per_cm": "72i", "that_mode_mostly_changes": ["Si2–F6"], "free_energy_at_25_C_kJ_per_mol": {"ωB97M-V": 68.2, "PBE0-D3(BJ)": 73.8, "r²SCAN-D4": 68.9, "LC-ωPBE-D3(BJ)": 79.4, "CCSD(T)": 78.5, "ωB97M-V in C-PCM": 66.2}, "energy_without_thermal_terms_by_ωB97M-V_kJ_per_mol": 14.1, "centre": "Si2", "centre's_charge": 0.28, "centre's_neighbours": [{"atoms": "Si2–H5", "group": "H, which leaves", "length_ang": 1.489, "bond_order": 0.92, "charge": -0.14}, {"atoms": "Si2–Si1", "group": "SiH₃", "length_ang": 2.343, "bond_order": 0.97, "charge": 0.37, "angle_from_the_leaving_atom": 121}, {"atoms": "Si2–Si3", "group": "SiH₃", "length_ang": 2.341, "bond_order": 0.98, "charge": 0.37, "angle_from_the_leaving_atom": 120}, {"atoms": "Si2–Si4", "group": "SiH₃", "length_ang": 2.434, "bond_order": 0.86, "charge": 0.22, "angle_from_the_leaving_atom": 94}, {"atoms": "Si2–F6", "group": "F", "length_ang": 2.039, "bond_order": 0.2, "charge": -0.69, "hydrogen_bonds_accepted": 1, "angle_from_the_leaving_atom": 83}], "other_imaginary_modes_counted_as_real_per_cm": ["12i"]}, {"point": "intermediate 1", "what": "an adduct", "molecules": "Si₄H₁₀F⁻ + HF + H₂O", "free_energy_at_25_C_kJ_per_mol": {"ωB97M-V": 63.1, "PBE0-D3(BJ)": 68.2, "r²SCAN-D4": 64.2, "LC-ωPBE-D3(BJ)": 75.5, "CCSD(T)": 73.1, "ωB97M-V in C-PCM": 62.2}, "energy_without_thermal_terms_by_ωB97M-V_kJ_per_mol": 9.2, "centre": "Si2", "centre's_charge": 0.33, "centre's_neighbours": [{"atoms": "Si2–H5", "group": "H, which leaves", "length_ang": 1.491, "bond_order": 0.91, "charge": -0.14}, {"atoms": "Si2–Si1", "group": "SiH₃", "length_ang": 2.341, "bond_order": 0.97, "charge": 0.35, "angle_from_the_leaving_atom": 121}, {"atoms": "Si2–Si3", "group": "SiH₃", "length_ang": 2.468, "bond_order": 0.81, "charge": 0.19, "angle_from_the_leaving_atom": 91}, {"atoms": "Si2–Si4", "group": "SiH₃", "length_ang": 2.341, "bond_order": 0.97, "charge": 0.35, "angle_from_the_leaving_atom": 122}, {"atoms": "Si2–F6", "group": "F", "length_ang": 1.934, "bond_order": 0.25, "charge": -0.68, "hydrogen_bonds_accepted": 1, "angle_from_the_leaving_atom": 85}], "imaginary_modes_counted_as_real_per_cm": ["15i"]}, {"point": "held point 1", "what": "No clearly lower saddle was found for this part, in which Si2–H5 breaks, while H20 moves from F7 to H5. So B3LYP-D4 held that bond at a series of lengths, and relaxed each structure from its neighbour, starting from an arrangement that the learned potential had searched for. This is that scan's highest point.", "scan's_lengths_ang": [1.56, 1.7, 1.85, 2.0, 2.18, 2.34, 2.5], "scan's_B3LYP-D4_energies_above_a_minimum_with_the_bond_whole_kJ_per_mol": [18.1, 15.7, 18.1, 24.2, 29.4, 30.1, 29.0], "free_energy_at_25_C_kJ_per_mol": {"ωB97M-V": 89.4, "PBE0-D3(BJ)": 97.9, "r²SCAN-D4": 88.4, "LC-ωPBE-D3(BJ)": 97.1, "CCSD(T)": 102.3, "ωB97M-V in C-PCM": 93.8}, "energy_without_thermal_terms_by_ωB97M-V_kJ_per_mol": 47.6, "centre": "Si2", "centre's_charge": 0.48, "centre's_neighbours": [{"atoms": "Si2–H5", "group": "H₂, which leaves", "length_ang": 2.338, "bond_order": 0.08, "charge": -0.2}, {"atoms": "Si2–Si1", "group": "SiH₃", "length_ang": 2.353, "bond_order": 0.97, "charge": 0.4, "angle_from_the_leaving_atom": 77}, {"atoms": "Si2–Si3", "group": "SiH₃", "length_ang": 2.354, "bond_order": 0.97, "charge": 0.39, "angle_from_the_leaving_atom": 77}, {"atoms": "Si2–Si4", "group": "SiH₃", "length_ang": 2.357, "bond_order": 0.97, "charge": 0.39, "angle_from_the_leaving_atom": 72}, {"atoms": "Si2–F6", "group": "F", "length_ang": 1.683, "bond_order": 0.54, "charge": -0.59, "hydrogen_bonds_accepted": 1, "angle_from_the_leaving_atom": 176}]}, {"point": "the products' complex", "molecules": "Si₄H₉F₂⁻ + H₂ + H₂O", "free_energy_at_25_C_kJ_per_mol": {"ωB97M-V": -37.6, "PBE0-D3(BJ)": -11.9, "r²SCAN-D4": -29.6, "LC-ωPBE-D3(BJ)": -20.9, "CCSD(T)": -26.2, "ωB97M-V in C-PCM": -36.6}, "energy_without_thermal_terms_by_ωB97M-V_kJ_per_mol": -71.0, "centre": "Si2", "centre's_charge": 0.64, "centre's_neighbours": [{"atoms": "Si2–H5", "group": "H₂, which leaves", "length_ang": 3.785, "bond_order": 0, "charge": 0.0}, {"atoms": "Si2–Si1", "group": "SiH₃", "length_ang": 2.348, "bond_order": 0.95, "charge": 0.36}, {"atoms": "Si2–Si3", "group": "SiH₃", "length_ang": 2.347, "bond_order": 0.95, "charge": 0.36}, {"atoms": "Si2–Si4", "group": "SiH₃", "length_ang": 2.346, "bond_order": 0.95, "charge": 0.36}, {"atoms": "Si2–F6", "group": "F", "length_ang": 1.931, "bond_order": 0.3, "charge": -0.67, "hydrogen_bonds_accepted": 1}, {"atoms": "Si2–F7", "group": "F", "length_ang": 1.759, "bond_order": 0.43, "charge": -0.68, "hydrogen_bonds_accepted": 0}]}], "barrier": {"at_25_C_kJ_per_mol": {"ωB97M-V": 89.4, "PBE0-D3(BJ)": 97.9, "r²SCAN-D4": 88.4, "LC-ωPBE-D3(BJ)": 97.1, "CCSD(T)": 102.3, "ωB97M-V in C-PCM": 93.8}, "range_over_the_methods_kJ_per_mol": 13.9, "that_range_as_percent_of_ωB97M-V's_barrier": 16, "by_ωB97M-V_it_runs": "from the separate reactants to held point 1", "its_parts_by_ωB97M-V_kJ_per_mol": {"energy_in_a_vacuum": 34.9, "the_continuum": 12.7, "zero_point_energy": -2.3, "thermal_enthalpy": 5.0, "minus_T_times_entropy": 39.1}, "the_same_rise_by_the_structures'_B3LYP-D4_kJ_per_mol": 100.4}, "rates": [{"celsius": 25, "barrier_by_ωB97M-V_kJ_per_mol": 89.4, "log10_of_the_rate_per_second_with_1_mol_per_L_of_etchant": {"ωB97M-V": -2.9, "PBE0-D3(BJ)": -4.4, "r²SCAN-D4": -2.7, "LC-ωPBE-D3(BJ)": -4.2, "CCSD(T)": -5.1, "ωB97M-V in C-PCM": -3.6}, "log10_of_the_dilute_rate_constant_from_the_separate_reactants_by_ωB97M-V_L_per_mol_s": -2.9}, {"celsius": 80, "barrier_by_ωB97M-V_kJ_per_mol": 96.9, "log10_of_the_rate_per_second_with_1_mol_per_L_of_etchant": {"ωB97M-V": -1.5, "PBE0-D3(BJ)": -2.7, "r²SCAN-D4": -1.3, "LC-ωPBE-D3(BJ)": -2.6, "CCSD(T)": -3.4, "ωB97M-V in C-PCM": -2.1}}], "net_reaction": {"about": "That bond's reaction with the neutral reagent, between separate molecules in the continuum with no explicit water, each at 1 mol/L but for water, which is pure. Against eight measured equilibria, ωB97M-V's net reactions are 28 kJ/mol (109%) too favourable for the four in which HF replaces a borate's OH, and 6 (47%) off on average for the rest. Against the NBS tables (Wagman et al., J. Phys. Chem. Ref. Data 11, Suppl. 2, 1982), ωB97M-V in SMD hydrates a lone HF 14 kJ/mol (43%) too weakly, and a water 4 kJ/mol (16%) too strongly, which by itself makes the side with HF too high.", "smiles": "F + [SiH3][SiH]([SiH3])[SiH3] >> F[Si]([SiH3])([SiH3])[SiH3] + [H][H]", "free_energy_at_25_C_kJ_per_mol": {"ωB97M-V": -65.8, "PBE0-D3(BJ)": -56.1, "r²SCAN-D4": -70.6, "LC-ωPBE-D3(BJ)": -60.0, "CCSD(T)": -62.2, "ωB97M-V in C-PCM": -70.2}, "energy_without_thermal_terms_by_ωB97M-V_kJ_per_mol": -60.6}, "starts_in_the_search": 30147, "doubts": ["Some of these results are doubtful; see the notes after them."], "series": ["Si–H, with H or SiH₃ on the centre, in which what changes is the number of SiH₃ groups on the centre", "Si–H, with OH or SiH₃ on the centre, in which what changes is the number of SiH₃ groups on the centre", "Si–H, with F or SiH₃ on the centre, in which what changes is the number of SiH₃ groups on the centre", "Si–H, with SiH₃ or GeH₃ on the centre, in which what changes is the number of GeH₃ groups on the centre", "M–H with three M′H₃ groups, in which what changes is the elements M and M′", "Si–H, with SiH₃ or OSiH₃ on the centre, in which what changes is the number of OSiH₃ groups on the centre", "Si(SiH₃)₃–H with each etchant"], "structures_ang": {"the separate cluster": ["Si -0.854 -2.035 -0.219", "Si -0.554 0.232 0.304", "Si -0.176 1.452 -1.663", "Si 1.281 0.477 1.745", "H 0.366 -2.557 -0.890", "H -1.093 -2.835 1.012", "H -2.010 -2.222 -1.136", "H -1.780 0.748 0.977", "H 1.048 0.942 -2.337", "H 0.017 2.896 -1.365", "H -1.322 1.314 -2.602", "H 1.491 1.907 2.096", "H 1.077 -0.292 3.001", "H 2.510 -0.028 1.078"], "the reactants' complex": ["Si 0.823 2.152 -1.574", "Si 1.197 -0.071 -0.923", "Si -0.541 -1.413 -1.744", "Si 1.561 -0.133 1.392", "H 2.458 -0.519 -1.586", "F -1.331 -1.317 1.275", "F -1.261 -2.237 3.383", "O -2.404 1.068 1.045", "H -0.409 2.667 -0.914", "H 1.957 3.030 -1.177", "H 0.638 2.264 -3.046", "H -1.874 -0.805 -1.517", "H -0.352 -1.520 -3.220", "H -0.507 -2.791 -1.195", "H 0.577 0.689 2.137", "H 1.582 -1.516 1.929", "H 2.907 0.460 1.642", "H -1.286 -1.809 2.406", "H -1.766 1.621 0.571", "H -1.969 0.180 1.116"], "saddle 1": ["Si 0.360 -1.661 -1.415", "Si -1.008 -0.029 -0.439", "Si 0.026 1.860 0.479", "Si -1.502 1.087 -2.546", "H -2.438 -0.318 -0.140", "F -0.702 -1.030 1.310", "F 1.530 -0.249 4.684", "O 1.599 -1.018 2.377", "H 1.443 -2.180 -0.535", "H 1.012 -1.143 -2.653", "H -0.462 -2.836 -1.831", "H 0.296 1.810 1.943", "H 1.335 2.070 -0.205", "H -0.784 3.087 0.224", "H -1.964 0.160 -3.633", "H -2.587 2.119 -2.453", "H -0.342 1.817 -3.157", "H 1.551 -0.581 3.732", "H 0.684 -1.047 1.951", "H 1.955 -1.918 2.308"], "intermediate 1": ["Si 1.075 -1.261 1.408", "Si 0.967 0.518 -0.110", "Si 2.434 -0.682 -1.691", "Si -0.786 0.487 -1.663", "H 1.934 1.651 -0.045", "F -0.084 1.557 1.137", "F -4.284 1.559 0.863", "O -2.337 0.768 2.105", "H 2.430 -1.331 2.029", "H 0.092 -1.232 2.529", "H 0.874 -2.550 0.685", "H 2.916 0.185 -2.820", "H 3.703 -1.210 -1.084", "H 1.849 -1.881 -2.382", "H -0.332 0.992 -2.992", "H -1.215 -0.926 -1.873", "H -2.005 1.264 -1.299", "H -3.476 1.225 1.355", "H -1.461 1.065 1.721", "H -2.296 -0.201 2.126"], "held point 1": ["Si 0.563 -0.151 2.534", "Si 0.043 0.403 0.307", "Si 1.801 0.057 -1.219", "Si -2.015 -0.473 -0.436", "H 0.220 -1.928 0.254", "F -0.184 2.070 0.318", "F 1.874 -3.563 0.644", "O -1.299 3.230 -2.054", "H 1.926 -0.732 2.630", "H 0.516 1.077 3.376", "H -0.415 -1.128 3.076", "H 1.378 -0.853 -2.314", "H 2.199 1.360 -1.819", "H 2.988 -0.528 -0.542", "H -2.958 0.646 -0.714", "H -1.837 -1.253 -1.688", "H -2.624 -1.352 0.595", "H -2.114 2.713 -2.142", "H -0.914 2.922 -1.214", "H 0.851 -2.515 0.405"], "the products' complex": ["Si 2.212 -0.225 1.209", "Si 0.242 0.538 0.184", "Si -1.813 -0.322 0.925", "Si 0.373 1.552 -1.927", "H -2.867 2.321 -1.035", "F 0.357 -1.102 -0.829", "F 0.146 2.037 1.099", "O 0.427 -3.641 -0.019", "H 1.985 -1.532 1.889", "H 3.287 -0.456 0.201", "H 2.771 0.705 2.233", "H -2.568 0.594 1.828", "H -1.613 -1.597 1.674", "H -2.708 -0.642 -0.223", "H -0.733 1.089 -2.814", "H 1.646 1.184 -2.612", "H 0.313 3.042 -1.900", "H 0.399 -2.696 -0.302", "H 0.704 -3.604 0.909", "H -2.560 2.755 -0.490"]}, "notes_on_the_results": {"doubts": ["The highest point of the climb is held point 1, and no saddle, so the barrier is only a rough one."]}, "run_times": ["search by a learned potential (OrbMol-v2) plus a model of solvation, 7 runs (6 to 20 atoms): 19 to 1,160 s each on 16 vCPUs (AMD EPYC, Intel Xeon).", "convergence of saddles, with the descents to their ends, by B3LYP-D4 in C-PCM water, in PySCF, 8 runs (20 atoms): 291 to 1,969 s each on 8 vCPUs (AMD EPYC, Intel Xeon).", "relaxation of the lowest candidates by B3LYP-D4 in C-PCM water, in PySCF, 6 runs (20 atoms): 30 to 338 s each on 8 vCPUs (AMD EPYC, Intel Xeon).", "vibrations by B3LYP-D4 in C-PCM water, in PySCF, 8 runs (14 to 20 atoms): 98 to 366 s each on 16 vCPUs (AMD EPYC).", "def2-TZVPD single points in PySCF, in four functionals in SMD water, and in ωB97M-V also in C-PCM and a vacuum, 14 runs (2 to 20 atoms): 5 to 483 s each on 4 vCPUs (AMD EPYC, Intel Xeon).", "relaxed scan of a bond by B3LYP-D4 in C-PCM water, in PySCF (20 atoms): 366 s on 8 vCPUs (Intel Xeon).", "relaxation of the lowest candidates by B3LYP-D4 in C-PCM water, in PySCF, 7 runs (2 to 14 atoms): 12 to 71 s each on 4 vCPUs (AMD EPYC).", "search by a learned potential (OrbMol-v2) plus a model of solvation, 3 runs (2 to 6 atoms): 11 to 308 s each on 4 vCPUs (AMD EPYC).", "vibrations by B3LYP-D4 in C-PCM water, in PySCF, 5 runs (2 to 6 atoms): 4 to 24 s each on 4 vCPUs (AMD EPYC)."]}